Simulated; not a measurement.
{"formula": "NiPdAlF6", "space_group": "C2/c", "property": "altermagnetism and spin splitting", "method": {"name": "r²SCAN+U (U = 2.4 eV on Ni)", "program": "dft", "known_error": "Its classing of a given order agreed with a second analysis for all 137 antiferromagnets in our tests, so it is as sure as the calculated order and structure."}, "notes": ["These values belong to the calculated collinear order, which may well not be the real one, and another order would have others.", "The remaining notes are on the crystal's structure and ground state.", "r²SCAN+U can choose the wrong magnetic order, or give one to a crystal that really has none."], "caution": "The crystal's structure or ground state is in some doubt; see the notes after the results.", "structure": {"cell": {"a": 5.111, "b": 8.846, "c": 10.291, "beta": 95.31}, "sites": [["Ni", "4e", 0, 0.3721, 0.25], ["Pd", "4a", 0, 0, 0], ["Al", "4e", 0, 0.7072, 0.25], ["F", "8f", 0.1493, 0.4464, 0.8495], ["F", "8f", 0.18, 0.1496, 0.8514], ["F", "8f", 0.2273, 0.2197, 0.3465]], "relaxed_in": "r²SCAN+U (U = 2.4 eV on Ni)", "starting_structure": "a calculated one from the Alexandria database"}, "values": {"is_altermagnet": false, "largest_spin_moment_within_a_sphere_μB": 1.74, "best_other_order_less_best_altermagnet_meV_per_magnetic_atom": -74}, "ground_state": {"method": "r²SCAN+U", "program": "dft", "energy_above_hull_meV_per_atom": 158, "magnetic_order": "antiferromagnetic", "kind_of_order_is_decided_in_this_method": false}, "notes_on_the_results": {"notes": ["In the calculated order, spins are opposed in all of the Ni–Pd pairs at 3.64 Å and in all at 3.96 Å. The real crystal's pattern can be another.", "It isn't an altermagnet, since a translation takes one spin's atoms to the other's, which makes the two spins' bands the same at every k-point. Of the orders that were searched, the best altermagnet lies 74 meV per Ni or Pd atom higher. That compares the best order of each sort on the structure and k-points of the search's rougher runs, and so leaves out what each gains by relaxing.", "The remaining notes are on the crystal's structure and ground state.", "The crystal's relaxation began in space group P-31c with 18 atoms in the primitive cell, and didn't keep that symmetry.", "The magnetic order is undecided, since the lowest states are too close to rank with confidence.", "The crystal has moments on Pd, which has no U, and in our tests on such compounds the gap in r²SCAN+U was typically a third of HSE06's."]}}